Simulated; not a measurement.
{"formula": "YMgAlSe4", "space_group": "Imma", "property": "band gap under pressure", "method": {"name": "r²SCAN+rVV10, from cells of slightly less and more volume with the shape and atoms relaxed, at 0 K", "program": "dft", "known_error": "In our tests of r²SCAN on nine mostly stiff crystals without moments, the gap's dE/d ln V was on average 1.0 eV from the measured one and its dE/dP 7 meV per GPa, though a soft crystal's error per GPa can be many times that."}, "caution": "Some of these results are doubtful; see the notes after them.", "structure": {"cell": {"a": 7.867, "b": 7.874, "c": 11.121}, "sites": [["Y", "4c", 0.25, 0.25, 0.25], ["Mg", "4a", 0, 0, 0], ["Al", "4e", 0, 0.25, 0.619], ["Se", "8h", 0, 0.0065, 0.7524], ["Se", "8i", 0.2408, 0.25, 0.9963]], "relaxed_in": "r²SCAN+rVV10", "starting_structure": "a calculated one from the Alexandria database"}, "values": {"gap_slope_with_pressure_meV_per_GPa": 2.9, "gap_slope_with_log_volume_eV": -0.19, "least_direct_gap_slope_with_log_volume_eV": -0.19, "hydrostatic_bulk_modulus_GPa": 66.8}, "ground_state": {"method": "r²SCAN+rVV10", "program": "dft", "energy_above_hull_meV_per_atom": 58, "band_gap_eV": 1.02, "magnetic_order": "none"}, "notes_on_the_results": {"notes": ["With 2% less and more volume (steps of 0.02 in ln V), and the shape and atoms relaxed, the pressure changes by +1.39 and −1.28 GPa, which is a bulk modulus of 66.8 GPa. Each 1% of volume changes a by 0.34%, b by 0.32% and c by 0.35%.", "The r²SCAN+rVV10 gap changes by +2 meV when squeezed and by −6 meV when stretched, so dE/d ln V is −0.19 eV and dE/dP is 2.9 meV per GPa. The two sides differ, so that slope is rough.", "The gap stays direct, so the least direct gap has nearly the same slope.", "A slope of under 1 eV in the volume is within the method's error, so even its sign is unsure.", "The remaining notes are on the crystal's structure and ground state.", "At its size, the gap in r²SCAN+rVV10 is typically 20 to 40% too narrow, by our tests, and can be under half the real one."]}, "run_times": {"this_property": ["r²SCAN+rVV10 relaxation in a fixed cell, 6 runs (14 atoms, 5×5×5 k-mesh): from 9 s (1 step) to 20 s (4 steps) on 16 vCPUs (AMD EPYC), summing to 88 s.", "r²SCAN+rVV10 single point with band energies, 3 runs (14 atoms, 3×3×3 k-mesh, bands at 37 k-points): 6 to 8 s each on 16 vCPUs (AMD EPYC), summing to 22 s.", "Together these used 29 vCPU-minutes."]}}